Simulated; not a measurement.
{"formula": "Na2LiTlCl6", "space_group": "R3", "property": "spin–orbit splittings at the band edges", "method": {"name": "r²SCAN with spin–orbit coupling", "program": "dft", "known_error": "In our tests on 11 semiconductors with no atom heavier than tellurium, r²SCAN's split-off energies were typically 5% under the measured ones (in Carrier and Wei, arXiv:cond-mat/0403409), while its gaps are usually too narrow, and its spin splittings have had only one test against measurement (Sakano et al., arXiv:1205.3005)."}, "notes": ["The bands, and so the gap, were made self-consistent with spin–orbit coupling, with no atom moved.", "Coordinates of k are in the reciprocal axes of the conventional cell.", "The remaining notes are on the crystal's structure and ground state.", "The gap of a halide in r²SCAN+rVV10 is typically 25 to 35% too narrow, by our tests."], "structure": {"cell": {"a": 6.607, "c": 19.623}, "sites": [["Na", "3a", 0, 0, 0], ["Na", "3a", 0, 0, 0.4966], ["Li", "3a", 0, 0, 0.6737], ["Tl", "3a", 0, 0, 0.319], ["Cl", "9b", 0.0081, 0.6455, 0.069], ["Cl", "9b", 0.0115, 0.341, 0.2522]], "relaxed_in": "r²SCAN+rVV10", "starting_structure": "a calculated one from the Alexandria database"}, "values": {"r²SCAN_gap_without_the_coupling_eV": 3.05, "r²SCAN_gap_with_the_coupling_eV": 3.05, "valence_top_at": "near k = (0.28, −0.14, 0.13)", "conduction_bottom_at": "Γ", "valence_spin_splitting_meV": 4, "conduction_spin_splitting_meV": 0, "conduction_spin_splitting_coefficient_α_eV_Å": "under 0.05"}, "ground_state": {"method": "r²SCAN+rVV10", "program": "dft", "energy_above_hull_meV_per_atom": 9, "magnetic_order": "none"}, "notes_on_the_results": {"notes": ["Without the coupling, neither edge is a threefold level that lies clear of the other bands, so no split-off energy is given.", "Spins at the valence edge: the band's two branches lie 4.0 meV apart. The edge is a valley away from the k-points at which time reversal makes them meet, so it has no linear coefficient. Of such points the band comes nearest to the edge at the zone-boundary point k = (0, 0, 1.5), 18 meV lower, near which its branches part by 2αk, with α of 0.08 eV Å along [0 0 1] and next to nothing across it.", "Spins at the conduction edge: the band's two branches lie within 1 meV of each other. Near Γ they have no splitting that is linear in k, or one with a coefficient under 0.05 eV Å."]}, "run_times": {"this_property": ["r²SCAN single point, 2 runs (10 atoms): 10 s (196 k-points) and 13 s (50 k-points) on 4 vCPUs.", "r²SCAN single point with band energies, 2 runs (10 atoms, 50 k-points): 14 s (bands at 64 k-points) and 15 s (bands at 18 k-points) on 4 vCPUs.", "r²SCAN+SOC single point with band energies (10 atoms, 50 k-points, with a search for the band edges over many further k-points): 20 s on 16 vCPUs (AMD EPYC).", "Together these used 8.8 vCPU-minutes."]}}